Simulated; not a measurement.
{"formula": "Pd(NO3)2", "space_group": "P2_1/c", "property": "point defect", "of": {"defect": "interstitial Li"}, "method": {"name": "r²SCAN+rVV10 supercell at one k-point, searched from several starting structures in PBEsol, corrected for its size, and set against HSE06's band edges", "program": "VASP 6.6.1, with our DFT code for the band edges and the permittivity, and pydefect 0.10.1 for the correction", "known_error": "This sort of defect wasn't checked systematically, but donors' levels deeper than 0.1 eV were 0.4 eV from measured ones on average, and anion vacancies' 0.6 eV; formation energies were 0.5 eV off for Schottky and Frenkel pairs, nearly all in halides, and a like calculation of neutral oxygen vacancies was 0.8 eV off."}, "notes": ["Charges from +1 to −1 were calculated, in a supercell of 72 atoms whose images lie 10.1 Å apart. There, at one mean-value k-point, away from Γ, VASP relaxed nine defect structures with PBEsol, and then, with r²SCAN+rVV10, the best at each charge that the defect held. A relaxation stops, often at its first step in the second functional, once it is predicted to gain under 4 meV more in the first or 8 meV in the second, and that gain is counted. One that runs out of steps may have up to 50 meV left. The size correction (after Kumagai and Oba) uses a static permittivity of 3.7 to 6.5 by axis.", "Each charge's spin was chosen at a k-point that splits degenerate levels, and in PBEsol unless another came close there, so a higher one may be the true one. Only its likeliest places were calculated, so a lower one may have been missed. Only the nearest neighbours are listed, so longer bonds may be left out. In such a compound of Pd, HSE06's gap may be too wide as well as too narrow, and the levels' depths err with it. The edges' error also passes into the formation energies of charged states, and of those with a shallow or localised carrier.", "The remaining notes are on the crystal's structure and ground state.", "In our tests on compounds of Rh, Ir, Pd, Pt or Au with oxygen or a halogen, the gap in r²SCAN+rVV10 was typically 30 to 50% narrower than HSE06's, which may itself be too wide."], "caution": "Some of these results are doubtful; see the notes after them.", "structure": {"cell": {"a": 4.61, "b": 5.93, "c": 8.138, "beta": 108.53}, "sites": [["Pd", "2a", 0, 0, 0], ["N", "4e", 0.2939, 0.1848, 0.328], ["O", "4e", 0.031, 0.1935, 0.2099], ["O", "4e", 0.3315, 0.1919, 0.9614], ["O", "4e", 0.5015, 0.0684, 0.3171]], "relaxed_in": "r²SCAN+rVV10", "starting_structure": "a calculated one from the Materials Project"}, "values": {"host_band_gap_eV": 3.54, "stable_charges": [1, 0], "further_charges_may_be_stable": true, "transition_levels": [{"charges": "+1/0", "above_valence_band_eV": 1.71, "below_conduction_band_eV": 1.84}], "formation_energy_with_fermi_level_at_valence_band_top_eV": {"+1": 0.83, "0": 2.53}, "formation_energy_with_fermi_level_in_mid_gap_eV": 2.53, "growth_for_these_energies": {"chemical_potentials_from_elements_at_0_K_eV": {"Li": -4.59}, "in_equilibrium_with": ["solid PdO₂ (structure by analogy)", "solid LiNO₃ from the Materials Project"]}, "unpaired_electrons": {"+1": 0, "0": 1}, "capture_of_a_carrier": {"charge_before": 1, "captures": "electron", "zero_phonon_line_eV": 1.84, "relaxation_energy_eV": 0.72, "mean_phonon_energy_meV": null, "huang_rhys_factor": null, "classical_barrier_to_nonradiative_capture_eV": null, "emission_peak_if_radiative_eV": 1.12, "emission_width_at_300_K_eV": 0.48}}, "ground_state": {"method": "r²SCAN+rVV10", "program": "our DFT code", "energy_above_hull_meV_per_atom": 0, "magnetic_order": "none"}, "notes_on_the_results": {"notes": ["Aligned by the mean electrostatic potential, HSE06's valence-band top lies 0.97 eV below r²SCAN+rVV10's, and its conduction-band bottom 0.77 eV above r²SCAN+rVV10's, whose gap is 1.79 eV with the supercell's settings. Unless it is said below, a deep level stays put while those edges move, so its depth changes by that edge's shift.", "At a charge of +1, it has 3 O at 1.95 to 2.19 Å. At a charge of 0, with one unpaired electron and 77% of the atoms' spin on one Pd, it has 4 O at 1.87 to 2.00 Å. At a charge of −1, with two unpaired electrons and 78% of the atoms' spin on two Pd, it has 4 O at 1.88 to 1.96 Å.", "By these energies the crystal can't form from N₂ and O₂ at 1000 K and 1 bar (−1.03 eV for N and −1.10 eV for O), so the growth that needs the least of those gases is taken, whether or not it is the best. From its element at 0 K, whatever else that would form, it costs 4.59 eV less.", "At a charge of +1 the defect can capture an electron from the conduction-band bottom, which frees 1.84 eV. The atoms then rearrange, by 8.0 amu^½ Å in mass-weighted distance, and give 0.72 eV to phonons, so the emission peaks at 1.12 eV. Of that relaxation, 0.08 eV is the correction for the cell's size, mostly for the ions' polarisation beyond it. The motion and its forces are only those within the cell. An atom moves by 1.5 Å or more, so that distance is too long if a like site lies nearer. By the forces that set off that motion, the phonons' mean energy is 32 meV, and so the Huang–Rhys factor is 23. That makes the band 0.36 eV wide at half its height in the cold, and 0.48 eV at 300 K. The two states' parabolas cross 0.44 eV up, which is the classical barrier to capture without light. Any error in HSE06's gap passes into these energies. One pair of parabolas doesn't describe so long a move, so the phonons' energy, the Huang–Rhys factor and the barrier can't be trusted. The electron is taken from its band's edge, though by this method it first traps itself in this crystal, by 0.65 eV, which would lower the zero-phonon line by as much. In our tests in GaN, this method's emission peaks were 0.15 to 0.9 eV too low.", "At a charge of −1 the defect has more electrons than its kind usually holds. The extra electrons may be trapped on the host's atoms beside it, and no run shows whether they would be lower if trapped far away.", "At a charge of −1, but for the move of the conduction-band bottom to HSE06's, electrons are bound hardly more deeply than in the perfect crystal, if at all, and may lie on the host. So that charge isn't counted. Whether a charge more negative than 0 is stable isn't known, since that turns on an energy that this method can't give.", "These numbers aren't settled, and are only for information. With the Fermi level at the valence-band top, the formation energy came out at 5.12 eV at a charge of −1. Counted from the valence-band top, the runs put the level (0/−1) at 2.59 eV."]}, "run_times": {"this_property": ["Our DFT code, r²SCAN single point (18 atoms, 54 k-points): 7 s on 4 vCPUs (AMD EPYC).", "Our DFT code, r²SCAN single point (18 atoms, 200 k-points): 8 s on 16 vCPUs (AMD EPYC).", "Our DFT code, r²SCAN single point with band energies (18 atoms, 54 k-points, bands at 101 k-points): 7 s on 16 vCPUs (AMD EPYC).", "Our DFT code, r²SCAN single point with band energies, 2 runs (18 atoms): 6 s (54 k-points, bands at 11 k-points) and 11 s (96 k-points, bands at 4 k-points) on 4 vCPUs (AMD EPYC).", "Our DFT code, HSE06 single point with band energies (18 atoms, 54 k-points, bands at 1 k-point): 55 s on 16 vCPUs (AMD EPYC).", "Our DFT code, r²SCAN DFPT Γ-point phonons, permittivity and Born charges with their ground state (18 atoms, 72 k-points, further k-points of its own for the field's response): 49 s on 16 vCPUs (AMD EPYC).", "pydefect, finite-size charge corrections, 9 runs: 2 to 4 s each on 4 vCPUs (AMD EPYC), summing to 22 s.", "Its runs, timed or not, include those on the perfect crystal, and any on an element, but not those behind its hull of competing phases."]}}